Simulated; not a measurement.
{"material": "amorphous Si₂N₂O", "defect": "H in place of N", "method": "These results are calculated by density functional theory, in the hybrid HSE06 unless a key names another functional. The film is modelled by 6 periodic cells, with no surface, which were chosen from 32 for a low energy, a wide gap and few dangling bonds. First the learned potential PET-MAD-S 1.6 quenched 1 from the melt at about 60 K/ps, with springs to keep hot anions from pairing; learned NEP potentials quenched 5 from the melt at about 4 K/ps and a chosen density, with springs against gas molecules, and the learned PET-MAD-S 1.6 annealed those. r²SCAN then aged each by keeping whichever of over 100 local disturbances lowered it, and r²SCAN+rVV10 relaxed it to zero stress. Plain r²SCAN then relaxed its atoms once more. Each site is a random N atom of a cell. The film only relaxes about the defect, and isn't melted or annealed with it, so an impurity that was there during growth may be bonded otherwise. Our plane-wave PAW DFT code relaxed each charge at fixed volume and spin, first in r²SCAN (500 eV) from distorted starts and from the neighbouring charges' structures, and then in HSE06 (450 eV) from the best of those, at the k-point (¼, ¼, ¼), with Γ too for the band edges. Spin–orbit coupling and zero-point motion are left out. Charged cells have Kumagai and Oba's correction, and vertical levels that of Gake et al., both in our own code, with the film's dielectric constants from perturbation theory in r²SCAN, at Γ in one to three of its cells.", "known_error": "In our tests, mostly on vacancies, H and main-group guests in oxides and nitrides, a site's thermodynamic level in HSE06 moved by 0.05 eV in VASP at the same structures (root mean square), by 0.2 in a cell four times as large, and by 0.2 with 60% more starts, which moved a mean of six sites by 0.1. Most hardly moved, and a few by 1 eV or more. Those starts moved HSE06's vertical levels by 0.4 eV, and formation energies in both HSE06 and r²SCAN by 0.2, apart from two sites in Si₃N₄. Where we compared them, HSE06's gaps of such cells lay from about 1.5 eV under measured ones (SiO₂ and AlN) to about 1 over (Nb₂O₅), so whether a level near an edge is in a real film's gap isn't settled.", "check_against_measurements": "We found no measured level of an identified defect in an amorphous nitride. In HSE06, eleven vertical levels in amorphous oxides were 0.9 eV from measured absorption, photoemission and detrapping energies (root mean square), which misses our bar of 0.6, though an absorption also has the attraction that these leave out. The error in a change was 1.2 eV, against 2.1 for predicting none. HSE06's thermodynamic levels in two silicate glasses failed against redox potentials in melts: under 80% of pairs were in order, and changes were worse than predicting none. A melt compensates each charge and these cells don't, and the errors follow the defect's charge, by about 1 eV for each unit.", "warnings": ["Some of these results are doubtful; see the notes after them."], "definitions": "A level is the Fermi level at which two relaxed charges are equal in energy, whatever barrier lies between them. A vertical level keeps the atoms of its first charge, and has no attraction between electron and hole. Each method's edges are its own highest filled and lowest empty levels of the same cell with nothing added. They can be tail states, and they and the film's own traps can lie on the miscoordinated atoms that a fast quench leaves. U is the level at which a charge gains an electron less that at which it loses one. It is given only at sites where every carrier is on or beside the defect, so its mean needn't be the difference of the mean levels. A carrier counts as spread if under about half of it lies in a sphere of 15 atoms' volume. So small a cell can't hold a shallow, hydrogen-like state. A state with no unpaired electron is spin-restricted. Each method has its own state of each charge, which is the lowest that it found, except that one with a spread carrier has to be 0.7 eV lower to count, and one with a carrier trapped elsewhere 0.5 eV. Charges that weren't tried can be lower, as the film itself can trap further carriers. A bond is any contact within 0.45 Å of the covalent radii's sum that no third atom bridges at over 80°. Formation energies have the Fermi level at the method's own valence edge, and exchange atoms with H₂ molecules and N₂ molecules. They leave out what the glass itself gained, where undoing the defect shows a gain. An atom's spin or share is that in its Voronoi cell.", "charges_tried": ["+2", "+1", "0", "−1"], "site": "6 of 6", "place_angstrom": [4.46, 8.61, 1.33], "bonds_of_the_N_that_was_there_in_r2scan": "Si at 1.71, Si at 1.71, Si at 1.77 Å", "the_host_cells_atoms_by_number_of_bonds_in_r2scan": {"N": {"3": 44}, "O": {"2": 20, "3": 2}, "Si": {"4": 42, "5": 2}}, "structure_before_relaxing_made_from_the_r2scan_host": {"lattice_angstrom": [[10.602, 0.083, -0.054], [0.084, 11.062, -0.032], [-0.054, -0.032, 10.816]], "positions_angstrom": {"N1": [1.18, 4.73, 6.43], "N2": [1.58, 5.72, 3.87], "N3": [7.95, 3.45, 2.6], "N4": [6.39, 2.63, 0.89], "N5": [0.71, 10.54, 4.69], "N6": [7.68, 6.04, 6.36], "N7": [5.09, 1.87, 3.32], "N8": [0.5, 0.35, 10.41], "N9": [1.75, 10.67, 7.6], "N10": [3.73, 3.99, 5.15], "N11": [10.57, 3.55, 3.62], "N12": [10.17, 7.51, 6.52], "N13": [0.47, 1.92, 6.33], "N14": [1.13, 6.64, 10.46], "N15": [5.77, 1.3, 9.47], "N16": [9.42, 2.08, 1.14], "N17": [5.32, 9.5, 9.59], "N18": [10.58, 5.58, 1.64], "N19": [3.13, 9.51, 5.32], "N20": [6.38, 7.42, 2.72], "N21": [7.07, 0.59, 7.64], "N22": [2.62, 10.17, 10.61], "N23": [6.09, 7.38, 8.45], "N24": [8.04, 8.15, 4.47], "N25": [5.72, 9.97, 3.44], "N26": [0.22, 8.9, 9.09], "N27": [7.38, 8.5, 0.16], "N28": [8.34, 10.9, 10.56], "N29": [8.08, 9.09, 7.98], "N30": [3.73, 8.57, 7.42], "N31": [8.54, 4.3, 10.58], "N32": [3.04, 10.73, 2.77], "N33": [9.77, 10.49, 6.89], "N34": [2.86, 6.34, 1.61], "N35": [1.71, 4.02, 0.22], "N36": [4.87, 0.29, 1.04], "N37": [9.27, 6.07, 4.09], "N38": [8.59, 10.11, 2.65], "N39": [3.58, 7.42, 9.87], "N40": [3.68, 2.65, 10.72], "N41": [8.71, 1.93, 9.42], "N42": [9.44, 1.37, 3.97], "N43": [8.12, 6.32, 1.61], "O44": [0.46, 10.69, 2.09], "O45": [4.87, 2.58, 7.28], "O46": [5.35, 7.4, 5.78], "O47": [2.03, 2.79, 8.4], "O48": [5.41, 4.29, 3.02], "O49": [7.57, 10.56, 5.29], "O50": [3.0, 5.02, 9.05], "O51": [4.33, 0.14, 7.2], "O52": [5.16, 5.25, 7.16], "O53": [7.67, 3.92, 7.96], "O54": [6.46, 3.69, 5.6], "O55": [5.51, 6.3, 0.45], "O56": [1.63, 7.01, 8.02], "O57": [2.65, 6.65, 5.86], "O58": [9.03, 3.58, 5.77], "O59": [1.61, 8.43, 3.27], "O60": [1.81, 1.58, 1.53], "O61": [2.93, 3.52, 2.62], "O62": [3.9, 7.56, 3.81], "O63": [10.26, 3.92, 8.35], "O64": [10.0, 8.79, 0.72], "O65": [9.3, 6.73, 10.06], "Si66": [0.99, 6.46, 6.71], "Si67": [0.83, 3.27, 7.41], "Si68": [1.46, 5.56, 0.87], "Si69": [4.6, 0.22, 2.77], "Si70": [0.49, 0.11, 6.39], "Si71": [4.19, 3.35, 3.59], "Si72": [10.58, 5.25, 3.33], "Si73": [7.97, 6.9, 3.22], "Si74": [5.02, 3.87, 6.34], "Si75": [5.09, 8.48, 2.91], "Si76": [1.33, 10.3, 9.33], "Si77": [4.08, 7.1, 0.64], "Si78": [2.56, 2.9, 1.18], "Si79": [10.09, 2.6, 5.0], "Si80": [8.82, 3.58, 9.04], "Si81": [7.42, 0.81, 9.34], "Si82": [8.55, 9.61, 0.88], "Si83": [2.66, 3.58, 9.68], "Si84": [7.76, 4.31, 6.38], "Si85": [2.15, 9.88, 3.95], "Si86": [10.47, 7.86, 10.28], "Si87": [4.6, 8.18, 8.77], "Si88": [8.03, 3.11, 0.84], "Si89": [3.24, 10.12, 6.94], "Si90": [9.8, 8.94, 7.67], "Si91": [5.43, 1.14, 7.81], "Si92": [4.38, 9.95, 0.17], "Si93": [2.38, 5.04, 5.22], "Si94": [8.05, 10.49, 6.83], "Si95": [1.72, 11.09, 1.07], "Si96": [9.41, 2.57, 2.75], "Si97": [3.81, 7.97, 5.78], "Si98": [6.9, 8.67, 9.28], "Si99": [6.31, 2.99, 2.57], "Si100": [2.34, 6.48, 9.31], "Si101": [8.84, 7.02, 5.48], "Si102": [10.1, 10.91, 3.35], "Si103": [6.14, 6.57, 6.96], "Si104": [2.43, 7.05, 3.11], "Si105": [5.16, 1.74, 0.12], "Si106": [7.42, 9.69, 3.92], "Si107": [9.22, 5.72, 0.52], "Si108": [6.75, 7.16, 1.07], "Si109": [9.57, 1.02, 10.62], "H110": [4.46, 8.61, 1.33]}}, "gap_in_hse06_ev": 4.62, "gap_in_r2scan_ev": 3.67, "levels": [{"charges": "+2/+1", "above_valence_edge_in_hse06_ev": 2.59, "below_conduction_edge_in_hse06_ev": 2.03, "above_valence_edge_in_r2scan_ev": 1.88, "notes_on_hse06": ["Here a carrier lies mainly on the film's atoms beyond the defect's first neighbours at charge +1, in a trap that the film has anyway or that the defect made."]}, {"charges": "+1/0", "above_valence_edge_in_hse06_ev": 2.06, "below_conduction_edge_in_hse06_ev": 2.56, "above_valence_edge_in_r2scan_ev": 1.39, "notes_on_hse06": ["Here a carrier lies mainly on the film's atoms beyond the defect's first neighbours at charge +1, in a trap that the film has anyway or that the defect made."]}, {"charges": "0/−1", "above_valence_edge_in_hse06_ev": 3.69, "below_conduction_edge_in_hse06_ev": 0.93, "above_valence_edge_in_r2scan_ev": 2.93, "notes_on_hse06": ["Here a carrier lies mainly on the film's atoms beyond the defect's first neighbours at charge −1, in a trap that the film has anyway or that the defect made."]}, {"charges": "+2/0", "above_valence_edge_in_hse06_ev": 2.32, "below_conduction_edge_in_hse06_ev": 2.3, "above_valence_edge_in_r2scan_ev": 1.63}], "vertical_levels": [{"from_charge": "0", "to_charge": "+1", "above_valence_edge_in_hse06_ev": -0.11, "below_conduction_edge_in_hse06_ev": 4.73, "notes_on_hse06": ["Here it lies within the valence band."]}], "states_in_hse06": [{"charge": "+2", "unpaired_electrons": 0, "lowest_of_the_charges_tried_at_fermi_levels": "below 2.32 eV", "formation_energy_in_hse06_ev": -0.77, "formation_energy_in_r2scan_ev": 0.79, "correction_included_in_hse06_ev": 0.68, "bonds_of_the_added_H": "Si at 1.42 Å", "other_minima": [{"uncorrected_energy_over_this_in_hse06_ev": 1.13, "unpaired_electrons": 0}], "unpaired_electrons_tried_in_either_method": [0], "starts": {"HSE06": 3, "r²SCAN": 12}, "largest_force_ev_per_angstrom": 0.01, "relaxed_positions_of_atoms_that_moved_over_0.15_angstrom": {"N5": [0.83, 10.59, 4.58], "N8": [0.36, 0.48, 10.2], "N19": [3.06, 9.37, 5.45], "N20": [5.29, 7.71, 1.86], "N22": [2.53, 10.37, 10.38], "N24": [7.96, 8.02, 4.31], "N25": [5.96, 9.95, 3.26], "N30": [3.67, 8.5, 7.56], "N32": [3.54, 10.17, 2.97], "N36": [4.81, 0.42, 0.98], "N37": [9.48, 6.06, 4.2], "N39": [3.69, 7.41, 10.08], "N41": [8.52, 2.07, 9.53], "N43": [8.0, 6.51, 1.69], "O44": [0.59, 10.73, 1.98], "O55": [5.73, 6.07, 0.23], "O60": [2.06, 1.43, 1.5], "Si69": [4.81, 0.23, 2.71], "Si72": [10.71, 5.18, 3.37], "Si73": [8.46, 6.89, 3.2], "Si75": [4.71, 8.81, 3.01], "Si76": [1.25, 10.37, 9.17], "Si77": [4.31, 6.78, 0.76], "Si85": [2.21, 9.72, 4.01], "Si92": [4.3, 10.18, -0.03], "Si95": [1.52, 11.24, 0.71], "Si97": [3.77, 7.89, 5.92], "Si100": [2.39, 6.57, 9.44], "Si102": [10.22, 10.95, 3.24], "Si106": [7.55, 9.68, 3.84], "Si108": [6.65, 7.26, 0.93], "H110": [4.1, 9.14, 0.93]}}, {"charge": "+1", "unpaired_electrons": 1, "carriers": "some trapped elsewhere in the film", "formation_energy_in_hse06_ev": 1.81, "formation_energy_in_r2scan_ev": 2.66, "correction_included_in_hse06_ev": 0.4, "bonds_of_the_added_H": "Si at 1.42 Å", "atoms_with_most_spin": [{"atom": "Si73", "spin": 0.6, "from_the_added_atom_angstrom": 5.6, "bonds": "N at 1.74, N at 1.75, N at 1.76 Å"}], "other_minima": [{"uncorrected_energy_over_this_in_hse06_ev": 1.2, "unpaired_electrons": 1, "carriers": "on or beside the defect"}], "unpaired_electrons_tried_in_either_method": [1], "starts": {"HSE06": 3, "r²SCAN": 19}, "largest_force_ev_per_angstrom": 0.026, "relaxed_positions_of_atoms_that_moved_over_0.15_angstrom": {"N2": [1.71, 5.59, 3.88], "N5": [0.83, 10.57, 4.58], "N8": [0.34, 0.47, 10.19], "N14": [1.18, 6.75, 10.58], "N19": [3.05, 9.36, 5.46], "N20": [5.29, 7.72, 1.87], "N22": [2.52, 10.37, 10.37], "N24": [8.08, 8.1, 4.31], "N25": [5.97, 9.95, 3.28], "N30": [3.66, 8.49, 7.57], "N32": [3.55, 10.16, 2.98], "N37": [9.55, 6.11, 4.18], "N39": [3.71, 7.38, 10.07], "N41": [8.51, 2.08, 9.53], "N43": [8.04, 6.5, 1.77], "O44": [0.61, 10.72, 1.98], "O55": [5.77, 6.06, 0.27], "O60": [2.04, 1.43, 1.48], "O61": [2.92, 3.39, 2.69], "O64": [10.04, 8.94, 0.62], "Si69": [4.82, 0.21, 2.73], "Si72": [10.7, 5.19, 3.39], "Si73": [8.96, 7.29, 3.03], "Si75": [4.73, 8.8, 3.03], "Si76": [1.23, 10.35, 9.16], "Si77": [4.34, 6.78, 0.76], "Si85": [2.22, 9.7, 4.01], "Si92": [4.29, 10.16, -0.02], "Si95": [1.51, 11.23, 0.69], "Si97": [3.76, 7.88, 5.93], "Si100": [2.39, 6.57, 9.44], "Si102": [10.22, 10.94, 3.24], "Si104": [2.53, 6.93, 3.16], "Si106": [7.57, 9.69, 3.87], "Si107": [9.14, 5.81, 0.64], "Si109": [9.44, 1.1, 10.58], "H110": [4.06, 9.12, 0.92]}}, {"charge": "0", "unpaired_electrons": 0, "carriers": "on or beside the defect", "lowest_of_the_charges_tried_at_fermi_levels": "above 2.32 eV and below 3.69 eV", "formation_energy_in_hse06_ev": 3.88, "formation_energy_in_r2scan_ev": 4.05, "bonds_of_the_added_H": "Si at 1.45 Å", "shortest_new_or_shortened_unbridged_contacts_between_the_films_cations": ["Si75–Si77 at 2.40 Å"], "unpaired_electrons_tried_in_either_method": [0, 2], "starts": {"HSE06": 2, "r²SCAN": 21}, "largest_force_ev_per_angstrom": 0.04, "relaxed_positions_of_atoms_that_moved_over_0.15_angstrom": {"N14": [1.16, 6.75, 10.57], "N17": [5.39, 9.63, 9.4], "N22": [2.65, 10.29, 10.48], "N25": [5.65, 9.85, 3.26], "N32": [3.04, 10.6, 2.63], "N36": [4.85, 0.45, 0.94], "N39": [3.61, 7.61, 10.07], "O49": [7.43, 10.48, 5.26], "O50": [3.09, 5.18, 9.18], "O62": [3.87, 7.44, 3.96], "Si75": [4.99, 8.26, 2.87], "Si77": [4.12, 7.21, 0.9], "Si92": [4.44, 10.2, -0.09], "Si100": [2.4, 6.64, 9.45], "Si105": [5.17, 1.89, 0.07], "H110": [4.7, 9.15, 0.87]}}, {"charge": "−1", "unpaired_electrons": 1, "carriers": "some trapped elsewhere in the film", "lowest_of_the_charges_tried_at_fermi_levels": "above 3.69 eV", "formation_energy_in_hse06_ev": 7.57, "formation_energy_in_r2scan_ev": 6.98, "correction_included_in_hse06_ev": 0.29, "bonds_of_the_added_H": "Si at 1.43 Å", "shortest_new_or_shortened_unbridged_contacts_between_the_films_cations": ["Si75–Si77 at 2.43 Å"], "atoms_with_most_spin": [{"atom": "Si66", "spin": 0.57, "from_the_added_atom_angstrom": 6.7, "bonds": "O at 1.60, N at 1.75, N at 1.86 Å"}, {"atom": "N12", "spin": 0.11, "from_the_added_atom_angstrom": 7.2, "bonds": "Si at 1.73, Si at 1.75, Si at 1.76 Å"}], "other_minima": [{"uncorrected_energy_over_this_in_hse06_ev": 0.59, "unpaired_electrons": 1, "carriers": "on or beside the defect"}, {"uncorrected_energy_over_this_in_hse06_ev": 1.54, "unpaired_electrons": 1, "carriers": "on or beside the defect"}], "unpaired_electrons_tried_in_either_method": [1], "starts": {"HSE06": 3, "r²SCAN": 14}, "largest_force_ev_per_angstrom": 0.014, "relaxed_positions_of_atoms_that_moved_over_0.15_angstrom": {"N8": [0.25, 0.69, 9.75], "N12": [9.94, 7.51, 6.76], "N17": [5.31, 9.6, 9.47], "N22": [2.47, 10.34, 10.57], "N25": [5.71, 9.82, 3.22], "N36": [4.75, 0.44, 0.96], "N39": [3.61, 7.55, 10.05], "N41": [8.36, 2.13, 9.7], "N43": [8.26, 6.4, 1.62], "O46": [5.51, 7.53, 5.86], "O49": [7.4, 10.52, 5.29], "O50": [3.06, 5.16, 9.16], "O57": [3.14, 6.41, 5.94], "O60": [1.77, 1.54, 1.34], "O61": [2.9, 3.36, 2.64], "O62": [3.96, 7.45, 3.9], "O63": [10.23, 3.76, 8.37], "Si66": [0.82, 6.51, 6.7], "Si75": [5.07, 8.21, 2.84], "Si76": [1.21, 10.46, 9.25], "Si77": [4.18, 7.15, 0.85], "Si88": [8.07, 3.03, 0.71], "Si92": [4.3, 10.19, -0.07], "Si93": [2.44, 5.04, 5.37], "Si95": [1.99, 11.01, 1.37], "Si97": [3.9, 7.86, 5.82], "Si100": [2.37, 6.62, 9.36], "Si104": [2.5, 6.94, 3.2], "H110": [4.4, 9.18, 0.94]}}], "notes_on_the_results": {"warnings": ["In Si₃N₄, in both HSE06 and r²SCAN, a longer search lowered a few sites of defects in place of N by 2 eV or more, as the network rebonded about them, so these formation energies are the least settled."]}}